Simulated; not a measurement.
{"formula": "VW", "space_group": "Pm-3m", "property": "orbital make-up of the electronic states", "method": {"name": "r²SCAN, with Löwdin's projections of the states", "program": "our DFT code", "known_error": "In our tests on 61 crystals, our DFT code and VASP agreed within 0.05 eV on a centre and 1 point on a share nine times in ten, but another choice of orbitals often changes a share by 10 to 60% of itself, and typically moves a centre by 0.1 eV, or by 0.3 for an early metal's d and 0.7 for a metal's p."}, "notes": ["Our DFT code projects the states on free atoms' orbitals, made orthogonal by Löwdin's method, and our own script averages over energy, so counts and shares are approximate.", "A shell's centre is the mean energy of the middle 80% of its filled states, over all its element's atoms, and its marks are the means around their 10% and 90% points. Its count includes its share of the bonds, so a formally empty shell has one too.", "Energies are from the Fermi level, and states are counted down to −17 eV. A shell may have gaps between its marks, so its centre is a mean and needn't be a level. Weight in a distant band can pull a mark far out, and the centre too.", "Densities of states are of both spins, and are converged to about 5%, except beside narrow peaks and in dips. Those at the Fermi level are averaged over about 0.1 eV, so beside a steep edge they take in its tail.", "The rest of the states lies in shells that aren't named, such as most elements' outer s, or in no orbital, as between the atoms. Most metals' empty p shells aren't projected on, so their neighbours' counts and shares take in part of that weight.", "These states are calculated without spin–orbit coupling, which would split W 5d."], "structure": {"cell": {"a": 3.066}, "sites": [["V", "1a", 0, 0, 0], ["W", "1b", 0.5, 0.5, 0.5]], "relaxed_in": "r²SCAN", "starting_structure": "a calculated one from the Open Quantum Materials Database"}, "values": {"filled_shells": {"V 3d": {"electrons_per_atom": 3.9, "centre_eV": -1.59, "lower_mark_eV": -3.7, "upper_mark_eV": -0.3}, "W 5d": {"electrons_per_atom": 5.0, "centre_eV": -2.16, "lower_mark_eV": -4.0, "upper_mark_eV": -0.5}}, "states_at_the_fermi_level_per_eV_per_atom": 0.86, "mean_states_per_eV_per_atom_in_ranges_from_the_fermi_level": {"−1.5 to 0 eV": 1.41, "−0.3 to 0 eV": 1.12, "0 to 0.3 eV": 0.56, "0 to 1.5 eV": 0.46}, "shares_at_the_fermi_level_percent": {"V 3d": 49, "W 5d": 36, "the rest": 15}, "states_at_the_fermi_level_per_eV_per_atom_of_its_element": {"V 3d": 0.84, "W 5d": 0.62}}, "ground_state": {"method": "r²SCAN", "program": "our DFT code", "energy_above_hull_meV_per_atom": 3, "magnetic_order": "none"}, "notes_on_the_results": {"notes": ["Within 1.5 eV of the Fermi level the density of states, per eV and atom and averaged over about 0.1 eV, is highest (1.82) at −0.55 eV. It stays above half of that from −2.28 to −0.03 eV, which reaches beyond those 1.5 eV. Within 1.5 eV of the Fermi level it is lowest (0.37) at +0.70 eV."]}, "run_times": {"this_property": ["Our DFT code, r²SCAN single point with density of states (2 atoms, 12×12×12 k-mesh, 21×21×21 k-mesh for the density of states): 5 s on 4 vCPUs (AMD EPYC)."]}}